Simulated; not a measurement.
{"formula": "ZrSiS", "space_group": "P4/nmm", "property": "the elastic constants, and the bulk, shear and Young's moduli, in a hybrid", "method": {"name": "small strains in a hybrid, starting from the crystal as relaxed in r²SCANh", "program": "dft", "run_in": "r²SCANh", "as_run": ["The DFT code strained the relaxed crystal in r²SCANh. Its stresses are corrected for a coarse k-mesh by runs of r²SCAN. r²SCAN has next to no gap there, so a second coarse mesh checks that correction. With unscreened exchange a metal's shear constants may be further off."], "in_general": "The crystal is strained slightly along each independent direction, in the hybrid that relaxed it and its own magnetic order. Each cell's atoms are relaxed on a coarse k-mesh, and r²SCAN's change of stress on a fine one corrects for that, except in a magnetic or correlated insulator, or where a strain nearly closes r²SCAN's gap. The moduli are Hill's means at 0 K. The DFT code relaxes the crystal and each strained cell's atoms, and gives the stresses. Our own scripts combine them and fit the constants."}, "caution": "Some of these results are doubtful; see the notes after them.", "structure": {"origin_choice": 2, "cell": {"a": 3.552, "c": 8.082}, "sites": [["Zr", "2c", 0.25, 0.25, 0.2691], ["Si", "2a", 0.75, 0.25, 0], ["S", "2c", 0.25, 0.25, 0.6226]], "relaxed_in": "r²SCANh", "starting_structure": "a measured one from the Crystallography Open Database"}, "values": {"bulk_modulus_in_GPa": 138, "shear_modulus_in_GPa": 100, "Young's_modulus_in_GPa": 242}, "notes_on_the_results": {"notes": ["The DFT code strained the relaxed crystal in r²SCANh. Its stresses are corrected for a coarse k-mesh by runs of r²SCAN. r²SCAN has next to no gap there, so a second coarse mesh checks that correction. With unscreened exchange a metal's shear constants may be further off.", "Elastic constants in GPa (atoms relaxed under strains of about 2%, x along a and y in the plane of a and b): C₁₁ = 282, C₁₂ = 70.6, C₁₃ = 80.1, C₃₃ = 224, C₄₄ = 94.3, C₆₆ = 133.", "A polycrystal, by Hill's mean: bulk modulus 138 GPa, shear modulus 100 GPa, Young's modulus 242 GPa, Poisson's ratio 0.21.", "With 144 k-points on the coarse mesh in place of 147, the bulk and shear moduli are 138 and 99.6 GPa, and single strains' stiffnesses move by up to 2%.", "Held at r²SCANh's lattice and not its own, and with its atoms relaxed, r²SCAN gives a bulk modulus of 138 GPa and a shear modulus of 97.3 GPa."], "on_the_method": {"caveats": ["With 144 k-points on the coarse mesh in place of 147, the bulk and shear moduli are 138 and 99.6 GPa, and single strains' stiffnesses move by up to 2%."]}}, "run_times": {"this_calculation": ["r²SCAN relaxation in a fixed cell for the elastic constants, 5 runs (6 atoms, 3,249 k-points): from 28 s (3 steps) to 2.2 min (5 steps) on 16 vCPUs, summing to 6.1 min.", "r²SCANh relaxation in a fixed cell for the elastic constants, 4 runs (6 atoms, 147 k-points): from 62 s to 2.1 min (both of those: 3 steps) on 16 vCPUs, summing to 6.5 min.", "r²SCAN single point for the elastic constants, 8 runs (6 atoms): from 5 s (147 k-points) to 7 s (144 k-points) on 4 vCPUs (Intel Xeon), summing to 47 s.", "r²SCAN single point for the elastic constants, 4 runs (6 atoms, 3,249 k-points): 5 to 21 s each on 16 vCPUs (AMD EPYC), summing to 41 s.", "r²SCANh single point for the elastic constants, 4 runs (6 atoms, 144 k-points): 16 to 39 s each on 16 vCPUs, summing to 1.9 min.", "Together these used 4.1 vCPU-hours."]}}